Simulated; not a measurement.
{"title": "Selective deposition: binding and first reactions of Hhfac [hexafluoroacetylacetone (enol)] on bare W(110)", "notation": "A star marks what is bound to the surface. hfac is hexafluoroacetylacetonato.", "series": [{"series": "Selective deposition: Hhfac [hexafluoroacetylacetone (enol)] on each surface", "what_changes": "the surface"}, {"series": "Selective deposition: each inhibitor on bare W(110)", "what_changes": "the inhibitor"}], "method": {"slab": "The slab was cut from the bulk crystal, with 4 atomic layers. The lowest 2 are held at the bulk's places. For this record DFT relaxed all but the 32 held atoms of the slab's 64 (W₆₄), in a periodic cell of 10.95 by 10.95 Å at 109° (1.13 nm²) that is 27.5 Å high.", "dft": "Plane-wave PAW DFT, with a cutoff of 570 eV (around which the plane waves fade out), a 3×3 mesh of k-points centred on Γ, Gaussian smearing of 0.2 eV and a dipole correction. Each gas is one molecule in a box, at the same cutoff. Structures were converged on r²SCAN+rVV10's own forces, to 0.03 eV/Å unless a doubt says otherwise, by our optimiser, in which a learned potential only chooses the next point. Each energy is then a single point with a search for lower electronic states, magnetic ones included. The values in optB88-vdW, rev-vdW-DF2 and RPBE are such single points on r²SCAN+rVV10's structures, and not those methods' own minima or saddles. RPBE has no dispersion term, so can put a state that dispersion binds, as it does a large adsorbed molecule, far too high. The values on a finer k-mesh are single points on the same structures.", "search_for_poses": "Poses of the whole molecule were proposed by the learned potential PET-MAD-S 1.6.0 and another learned potential, from 240 starts and by brief heating. DFT relaxed 6 of the lowest. The bound state is the lowest that stayed whole, of those and of the reactions' own starts, and a lower one may exist.", "search_for_reactions": "The sorts of reaction were chosen by rule, from the molecule's groups and the face's sites. Each was searched with the potential PET-MAD (PET-MAD-S 1.6, learned from r²SCAN without spin), with D3(BJ) added, from many docked starts at a few sites of each kind and from the lowest poses, by climbing from half-made bonds and by driving them. DFT followed the likeliest paths of the likeliest sorts, going by their tops and by how firmly their products are held. A product is its own path's, and a lower one may lie at another site. A saddle has a negative curvature in DFT, and was followed down on both sides. No barrier was searched for between the gas, the bound state and a path's own start. A lower path, or another reaction altogether, may exist.", "warnings": "The optimiser's points go through the program's interface for dynamics, which can warn of a trajectory's energy whenever the search jumps to an unrelated structure. A real change of electronic state at a given structure shows against its single point, and is then listed as a doubt.", "states": "All of these are r²SCAN+rVV10's, unless a key names another method. An atom's number is its place in the cell, and a bonded neighbour is any atom within about 1.3 times the sum of the covalent radii, which at a saddle can be a mere contact. Energies count from the surface before the step, with any arriving gas far away. An imaginary wavenumber is from DFT's curvature along a direction that the optimiser's model gave, so its size is a lower limit. Where a molecule has no bound empty level, its LUMO is a state of its box. A d band's centre is taken from 10 eV below the Fermi level to 5 eV above. The dipole is the whole cell's, and is positive where its positive end is on top. Lists of vibrations hold the other atoms still, and so can give a smaller imaginary one. Positions are those of the molecule and the atoms that hold it, with the vacuum along +z."}, "known_errors": ["This method's transition states missed our check against measurements: r²SCAN+rVV10 put 18 of 19, mostly of small molecules on silicon and metals, lower against the gas than experiments do, and was off by 0.38 eV on average (76% of their mean size, or 3.7 decades in a rate at 250 °C), and rev-vdW-DF2 by 0.30 eV (59%). A second check judged r²SCAN+rVV10's mean errors by pass marks that we fixed beforehand. Its measurements are mostly of small molecules, and its desorptions mostly of weakly bound ones, near 200 K. The 55 free-energy barriers to desorption from metals were 22% off, mostly too high, which passes, but is no better than guessing one value for all (rev-vdW-DF2 was 30% off, mostly too low, and misses). Without Au and Ag r²SCAN+rVV10's error is 32%, which would miss. The 31 on bare oxides and graphite were 18% off, which passes (rev-vdW-DF2 was 29% off, and misses). The 20 prefactors of desorption were 1.5 decades off, mostly too high, which only just passes, but is no better than guessing one value for all. The 16 free-energy barriers to a first reaction on metals were 26% off, mostly too low, which misses (rev-vdW-DF2 was 26% off, mostly too low, and misses). The 14 free-energy barriers to a layer's decomposition on metals were 51% off, mostly too high, which misses, and is no better than guessing one value for all (rev-vdW-DF2 was 50% off, and misses). The worst was four times too high, in a perfect layer that left its fragments no free site, and 3 more layers gave no value. The 10 chances that a precursor reacts at a collision were 4.2 decades off, too high in 8, which misses, and is no better than guessing one value for all (rev-vdW-DF2 was 4.0 decades off, too high in 8, and misses). About half of those references are our estimates from the dose that saturates a face, whereas the calculation is for its best site. The 12 chances that H₂ or CH₄ reacts at a collision with a metal were 1.6 decades off, too high in 12, which passes (rev-vdW-DF2 was 1.0 decades off, too high in 10, and passes). The 43 full layers' densities were 27% off, which misses. On metals the outcome was right for 42 of 43 molecules that react on heating, and 18 of 27 that leave whole, which misses. Another 5 of its slowest cases hadn't ended. No rate was checked for a precursor of Mo, Ru or Hf, on a native oxide, or for any precursor on a layer.", "In r²SCAN+rVV10, 39 bound states moved by 0.02 eV on average (1% of the binding), and by 0.2 eV at most. The tops of 34 fastest reactions moved by 0.11 eV (11% of the barrier): four were lower by 0.1 to 0.5 eV, and three were higher, the worst by 0.8 and 1.2 eV. Once a slower reaction's top fell by 0.5 eV, which made it the fastest. Both searches share their potentials and their rules for sites, so they can miss the same path.", "Outside the rates, energies are electronic ones, extrapolated to no smearing, with no zero-point, thermal or entropy terms and no spin–orbit coupling. They hold for this slab and coverage, and the slab's size wasn't varied for this case.", "The face is one ideal slab, without steps, defects or impurities other than any that its description names, and it carries one such molecule in each cell.", "These are calculated steps on ideal slabs, and no forecast of whether or where a film grows, even where the methods agree. A rule that we built on such steps called 22 of 50 published cases of selective deposition rightly (44%), where always saying “no selectivity” gets 25."], "binding": {"value": {"quantity": "adsorption energy, which is negative where it binds. With its sign turned it's the barrier to desorption, if none lies in the way of adsorption", "eV": {"r²SCAN+rVV10": -3.76, "optB88-vdW": -3.19, "rev-vdW-DF2": -3.19, "RPBE": -1.11, "r²SCAN+rVV10 on a finer k-mesh": -3.69}, "agreement": "The slab's 3 methods with dispersion agree on the sign, and span 0.57 eV, or 15% of r²SCAN+rVV10's value. RPBE, without dispersion, has the same sign as r²SCAN+rVV10."}, "relaxed_poses_above_the_lowest_in_r²SCAN+rVV10_eV": "0.00, 0.00, 0.03, 0.06, 0.06, 0.15. These are the relaxations' own energies, before any search for a lower magnetic state.", "held_by": "2 bonds between its O and the face's W, 5 bonds between its C and the face's W and 1 bond between its F and the face's W", "shortest_distances_Å": {"its O to the face's W": 2.0, "its C to the face's W": 2.18, "its F to the face's W": 2.53}, "its_most_stretched_bond": "O–C, by 14%", "states": {"the surface alone": {"bonded_neighbours_Å": {"W49": "10 W at 2.68 to 3.16", "W64": "10 W at 2.68 to 3.16"}, "bader_charges_e": {"W49": -0.06, "W64": -0.06}, "work_function_eV": 4.99, "d_band_centres_from_the_fermi_level_eV": {"W49": -0.2, "W64": -0.2}, "dipole_e_Å": 0.06}, "the free molecule": {"bonded_neighbours_Å": {"O65": "C66 1.23", "C68": "O69 1.31, C67 1.36, C70 1.52", "F71": "C70 1.34"}, "bader_charges_e": {"O65": -1.15, "C68": 0.7, "F71": -0.67}, "homo_lumo_gap_eV": {"r²SCAN+rVV10": 3.76}}, "the bound molecule": {"bonded_neighbours_Å": {"W49": "C68 2.18, C67 2.42, 10 W at 2.70 to 3.32", "W64": "O65 2.00, C66 2.58, 10 W at 2.72 to 3.32", "O65": "C66 1.41, W64 2.00", "C68": "O69 1.45, C67 1.48, C70 1.50, W49 2.18", "F71": "C70 1.34"}, "bader_charges_e": {"W49": 0.26, "W64": 0.43, "O65": -1.12, "C68": 0.21, "F71": -0.69, "sum over the atoms from the gas": -1.67}, "work_function_eV": 4.97, "dipole_e_Å": 0.07}}, "vibrations": {"method": "r²SCAN+rVV10, harmonic, with imaginary wavenumbers written as negative", "moving_atoms": "C5H2F6O2", "zero_point_energy_less_the_reactants_eV": -0.05, "wavenumbers_per_cm": [3154, 2922, 1431, 1353, 1259, 1221, 1172, 1163, 1137, 1120, 1090, 1035, 972, 935, 903, 843, 790, 762, 738, 698, 685, 615, 587, 564, 534, 529, 497, 446, 404, 389, 381, 344, 328, 296, 242, 222, 204, 146, 119, 89, 80, 70, 66, 63, 38]}, "positions_Å": "W49 3.68 5.21 12.65; W50 2.73 7.78 12.66; W52 4.52 2.62 12.78; W61 0.90 5.18 12.74; W64 1.77 2.50 12.75; O65 1.98 2.60 14.73; C66 3.38 2.71 14.75; C67 3.89 4.09 14.79; C68 2.98 5.25 14.72; O69 1.55 5.03 14.83; C70 3.30 6.39 15.66; F71 4.61 6.62 15.77; F72 2.80 6.22 16.88; F73 2.73 7.56 15.18; C74 3.89 1.79 15.84; F75 3.41 2.16 17.04; F76 3.49 0.52 15.64; F77 5.23 1.80 15.93; H78 4.80 4.24 15.35; H79 1.47 4.06 15.09"}, "reactions": [{"sort": "scission of its O–H bond", "equation": "Hhfac → hfac* + H*, by O–H scission", "reacting_bonds": {"where_the_path's_search_began": "over one W atom", "bonds_to_break": ["O69–H79"], "pairs_that_the_search_drew_together": ["H79–W50", "O65–W50"]}, "outcome": "One saddle was found on the path. The product has a lower form, which a learned potential found and DFT relaxed, and the way to it wasn't calculated. The reaction energy is that form's.", "values": [{"quantity": "barrier, from the bound molecule to the highest saddle", "eV": {"r²SCAN+rVV10": 0.91, "optB88-vdW": 0.94, "rev-vdW-DF2": 0.89, "RPBE": 0.99, "r²SCAN+rVV10 on a finer k-mesh": 0.93}, "agreement": "The slab's 3 methods with dispersion span 0.05 eV, or 5% of r²SCAN+rVV10's value."}, {"quantity": "energy of the highest saddle, from the reactants apart", "eV": {"r²SCAN+rVV10": -2.85, "optB88-vdW": -2.25, "rev-vdW-DF2": -2.3, "RPBE": -0.12, "r²SCAN+rVV10 on a finer k-mesh": -2.76}, "agreement": "The slab's 3 methods with dispersion agree on the sign, and span 0.60 eV, or 21% of r²SCAN+rVV10's value. RPBE, without dispersion, has the same sign as r²SCAN+rVV10."}, {"quantity": "reaction energy with all the products on the surface, from the reactants apart", "eV": {"r²SCAN+rVV10": -5.21, "optB88-vdW": -4.46, "rev-vdW-DF2": -4.47, "RPBE": -2.28, "r²SCAN+rVV10 on a finer k-mesh": -5.1}, "agreement": "The slab's 3 methods with dispersion agree on the sign, and span 0.75 eV, or 14% of r²SCAN+rVV10's value. RPBE, without dispersion, has the same sign as r²SCAN+rVV10."}], "states": [{"state": "the path's start", "is": "a minimum", "energy_eV": -3.62, "lengths_Å": {"O69–H79": 0.97, "H79–W50": 3.17, "O65–W50": 2.12}, "bonded_neighbours_Å": {"W50": "O65 2.12, 10 W at 2.66 to 3.25", "O65": "C66 1.41, W50 2.12, W49 2.25", "O69": "H79 0.97, C68 1.46, W51 2.26", "H79": "O69 0.97"}, "bader_charges_e": {"W50": 0.35, "O65": -1.15, "O69": -1.18, "H79": 0.62, "sum over the atoms from the gas": -1.77}, "work_function_eV": 4.69, "dipole_e_Å": 0.24, "other_bonds_since_the_reactants": "W49–O65, W51–O69, W53–F77, W54–C66, W54–C67, W55–C67 and W55–C68 formed"}, {"state": "the saddle", "is": "a saddle", "energy_eV": -2.85, "lengths_Å": {"O69–H79": 1.18, "H79–W50": 2.1, "O65–W50": 2.14}, "imaginary_wavenumber_per_cm": 1466, "bonded_neighbours_Å": {"W50": "H79 2.10, O65 2.14, O69 2.37, 10 W at 2.64 to 3.28", "O65": "C66 1.41, W50 2.14, W49 2.20", "O69": "H79 1.18, C68 1.47, W51 2.14, W50 2.37", "H79": "O69 1.18, W50 2.10"}, "bader_charges_e": {"W50": 0.36, "O65": -1.14, "O69": -1.12, "H79": 0.32, "sum over the atoms from the gas": -1.96}, "work_function_eV": 5.03, "dipole_e_Å": 0.03, "other_bonds_since_the_reactants": "W49–O65, W51–O69, W53–F77, W54–C66, W54–C67, W55–C67 and W55–C68 formed"}, {"state": "the path's end", "is": "a minimum", "energy_eV": -5.07, "lengths_Å": {"O69–H79": 2.9, "H79–W50": 2.12, "O65–W50": 2.13}, "bonded_neighbours_Å": {"W50": "H79 2.12, O65 2.13, O69 2.17, 10 W at 2.70 to 3.28", "O65": "C66 1.41, W50 2.13, W49 2.20", "O69": "C68 1.42, W51 2.09, W50 2.17", "H79": "W62 1.89, W61 1.99, W50 2.12"}, "bader_charges_e": {"W50": 0.64, "O65": -1.13, "O69": -1.13, "H79": -0.46, "sum over the atoms from the gas": -2.65}, "work_function_eV": 5.12, "dipole_e_Å": -0.02, "other_bonds_since_the_reactants": "W49–O65, W50–O69, W51–O69, W53–F77, W54–C66, W54–C67, W55–C67, W55–C68 and 2 more formed"}, {"state": "the settled product", "bonded_neighbours_Å": {"W50": "O65 2.12, O69 2.15, 10 W at 2.65 to 3.35", "O65": "C66 1.41, W50 2.12, W49 2.19", "O69": "C68 1.42, W51 2.08, W50 2.15", "H79": "W57 1.92, W61 2.01, W60 2.03"}, "bader_charges_e": {"W50": 0.54, "O65": -1.13, "O69": -1.14, "H79": -0.5}, "work_function_eV": 5.08, "dipole_e_Å": 0.0}], "vibrations_at_its_top": {"method": "r²SCAN+rVV10, harmonic, with imaginary wavenumbers written as negative", "moving_atoms": "C5H2F6O2W", "zero_point_energy_less_the_reactants_eV": -0.24, "wavenumbers_per_cm": [3142, 1400, 1352, 1275, 1236, 1205, 1176, 1152, 1112, 1084, 1034, 952, 923, 889, 817, 773, 753, 703, 681, 671, 621, 583, 565, 528, 509, 491, 459, 396, 381, 364, 345, 309, 271, 236, 220, 200, 172, 157, 130, 123, 111, 93, 78, 68, 60, 52, 47, -1469]}, "positions_Å": {"the saddle": "W49 3.65 5.15 12.69; W50 2.64 7.67 12.69; W51 1.76 10.32 12.66; W53 6.42 5.14 12.71; W54 5.58 7.77 12.68; W55 4.58 10.30 12.76; O65 3.57 6.63 14.31; C66 4.79 7.26 14.64; C67 4.81 8.73 14.73; C68 3.72 9.71 14.74; O69 2.36 9.26 14.42; C70 3.63 10.55 15.99; F71 4.83 11.11 16.27; F72 3.28 9.81 17.06; F73 2.73 11.54 15.89; C74 5.55 6.49 15.68; F75 6.64 7.12 16.11; F76 4.81 6.14 16.73; F77 6.00 5.27 15.14; H78 5.66 9.08 15.31; H79 1.66 8.32 14.43", "the settled product": "W49 3.64 5.15 12.70; W50 2.62 7.66 12.75; W51 1.77 10.30 12.68; W53 6.43 5.13 12.71; W54 5.60 7.77 12.67; W55 4.63 10.34 12.74; W57 -1.84 5.18 12.64; W60 6.39 12.88 12.64; W61 0.91 5.13 12.64; O65 3.62 6.64 14.31; C66 4.83 7.28 14.65; C67 4.88 8.74 14.72; C68 3.78 9.71 14.68; O69 2.53 9.18 14.26; C70 3.60 10.53 15.94; F71 4.76 11.13 16.28; F72 3.23 9.75 16.98; F73 2.66 11.48 15.81; C74 5.60 6.49 15.67; F75 6.70 7.11 16.08; F76 4.87 6.15 16.73; F77 6.02 5.27 15.12; H78 5.73 9.09 15.29; H79 -0.54 4.24 13.70"}}, {"sort": "scission of one of its C–H bonds", "equation": "Hhfac → C₅HF₆O₂* + H*, by C–H scission", "reacting_bonds": {"where_the_path's_search_began": "at a C bonded to two C and one H, over one W atom", "bonds_to_break": ["C67–H78"], "pairs_that_the_search_drew_together": ["H78–W54", "C67–W54"]}, "outcome": "One saddle was found on the path.", "values": [{"quantity": "barrier, from the bound molecule to the highest saddle", "eV": {"r²SCAN+rVV10": 1.19, "optB88-vdW": 1.27, "rev-vdW-DF2": 1.17, "RPBE": 1.1, "r²SCAN+rVV10 on a finer k-mesh": 1.2}, "agreement": "The slab's 3 methods with dispersion span 0.10 eV, or 8% of r²SCAN+rVV10's value."}, {"quantity": "energy of the highest saddle, from the reactants apart", "eV": {"r²SCAN+rVV10": -2.57, "optB88-vdW": -1.92, "rev-vdW-DF2": -2.02, "RPBE": -0.02, "r²SCAN+rVV10 on a finer k-mesh": -2.49}, "agreement": "The slab's 3 methods with dispersion agree on the sign, and span 0.65 eV, or 25% of r²SCAN+rVV10's value."}, {"quantity": "reaction energy with all the products on the surface, from the reactants apart", "eV": {"r²SCAN+rVV10": -4.18, "optB88-vdW": -3.45, "rev-vdW-DF2": -3.53, "RPBE": -1.51, "r²SCAN+rVV10 on a finer k-mesh": -4.1}, "agreement": "The slab's 3 methods with dispersion agree on the sign, and span 0.73 eV, or 17% of r²SCAN+rVV10's value. RPBE, without dispersion, has the same sign as r²SCAN+rVV10."}], "states": [{"state": "the saddle", "is": "a saddle", "energy_eV": -2.57, "lengths_Å": {"C67–H78": 1.29, "H78–W54": 1.99, "C67–W54": 2.27}, "imaginary_wavenumber_per_cm": 494, "bonded_neighbours_Å": {"W54": "H78 1.99, C66 2.23, C67 2.27, 10 W at 2.65 to 3.21", "C67": "H78 1.29, C66 1.48, C68 1.49, W54 2.27, W55 2.31, W50 2.49", "H78": "C67 1.29, W54 1.99, W55 2.11"}, "bader_charges_e": {"W54": 0.31, "C67": -0.59, "H78": -0.05, "sum over the atoms from the gas": -2.07}, "work_function_eV": 5.14, "dipole_e_Å": -0.04, "other_bonds_since_the_reactants": "W49–O65, W50–O65, W50–C67, W51–O69, W54–C66, W55–C67, W55–C68 and W55–H78 formed"}, {"state": "the path's end", "is": "a minimum", "energy_eV": -4.18, "lengths_Å": {"C67–H78": 3.32, "H78–W54": 3.67, "C67–W54": 2.28}, "bonded_neighbours_Å": {"W54": "C66 2.19, C67 2.28, 10 W at 2.66 to 3.22", "C67": "C66 1.47, C68 1.47, W50 2.23, W55 2.27, W54 2.28", "H78": "W59 1.91, W60 2.00, W55 2.01"}, "bader_charges_e": {"W54": 0.36, "C67": -0.68, "H78": -0.47, "sum over the atoms from the gas": -2.63}, "work_function_eV": 5.24, "dipole_e_Å": -0.11, "other_bonds_since_the_reactants": "W49–O65, W50–O65, W50–C66, W50–C67, W51–O69, W54–C66, W55–C67, W55–C68 and 3 more formed"}]}], "rates": {"about": "Rates are by transition-state theory, from each named method's energies on r²SCAN+rVV10's structures, with a value for each temperature. The spread is the range of the methods' logarithms. rev-vdW-DF2 and optB88-vdW are close kin, so their agreement shows little. Gases are ideal, with their translation, rigid rotation, symmetry number and spin. Calculated vibrations are r²SCAN+rVV10's harmonic ones, of the whole molecule and of the surface's light atoms that it engages. A small imaginary one counts as real, and any under 50 cm⁻¹ is raised to that. Estimated vibrations come from a rule of ours, which turns a gas's rigid motions into soft vibrations and is fitted to calculated ones, so their prefactors are only typical ones. On 919 calculated states, most of them outside that fit, it misses the free energy's thermal part by 12% on average (about 13-fold in a rate at 280 °C), and by far more with bulky ligands, so it's shifted to match a like calculated state where there is one. Every site is taken to cover 0.2 nm², to match the calculated one, to ignore its neighbours and to trap each molecule that strikes it while it's empty. Desorption follows from that by detailed balance. “At once” marks a constant over kT/h, about 10¹³ s⁻¹, where this theory fails and no spread is given. A reaction's rate is how fast an unreacted site is converted for good, if that were its only reaction. A product can fall back until its by-product leaves, or until a further step uses it up, which is assumed to take a second. Only the time that a site spends unreacted is counted, so a rate can exceed that step's. An H atom that splits off an arriving molecule on a metal is assumed not to return. The rate includes the wait for a molecule, so it can't exceed the collisions, and methods that all reach that limit may still differ on the barrier. Tunnelling, other conformers and a weakly bound molecule's free gliding are left out, so the spread isn't the whole error. These are single steps on an ideal face, and not rates of growth.", "celsius": [150, 250, 350, 450], "gas_pressure_Pa": 10, "log10_collisions_with_a_site_per_second": [4.2, 4.2, 4.2, 4.1], "the_whole_molecule": {"vibrations": "calculated", "entropy_of_adsorption_J_per_mol_K_at_250_C_and_1_bar": -232, "desorption": {"log10_prefactor_per_second_at_250_C": 20.1, "arrhenius_activation_energy_eV_at_250_C": {"r²SCAN+rVV10": 3.75, "rev-vdW-DF2": 3.18, "optB88-vdW": 3.18}, "log10_rate_constant_per_second": {"r²SCAN+rVV10": [-24.6, -16.0, -10.2, -6.1], "rev-vdW-DF2": [-17.8, -10.5, -5.6, -2.1], "optB88-vdW": [-17.8, -10.5, -5.6, -2.1], "spread": [6.8, 5.5, 4.6, 4.0]}}, "log10_share_of_sites_taken_if_it_did_not_react": {"r²SCAN+rVV10": [0.0, 0.0, 0.0, 0.0], "rev-vdW-DF2": [0.0, 0.0, 0.0, 0.0], "optB88-vdW": [0.0, 0.0, 0.0, 0.0], "spread": [0.0, 0.0, 0.0, 0.0]}}, "reactions": [{"equation": "Hhfac → hfac* + H*, by O–H scission", "vibrations": "calculated", "over_its_transition_state_from_the_bound_molecule": {"log10_prefactor_per_second_at_250_C": 13.7, "arrhenius_activation_energy_eV_at_250_C": {"r²SCAN+rVV10": 0.77, "rev-vdW-DF2": 0.75, "optB88-vdW": 0.79}, "log10_rate_constant_per_second": {"r²SCAN+rVV10": [4.6, 6.3, 7.5, 8.4], "rev-vdW-DF2": [4.8, 6.5, 7.6, 8.5], "optB88-vdW": [4.2, 6.0, 7.3, 8.2], "spread": [0.6, 0.5, 0.3, 0.3]}}, "log10_reverse_rate_constant_per_second": {"r²SCAN+rVV10": [-14.0, -8.7, -5.1, -2.5], "rev-vdW-DF2": [-11.9, -7.0, -3.7, -1.3], "optB88-vdW": [-12.2, -7.3, -3.9, -1.5], "spread": [2.1, 1.7, 1.4, 1.2]}, "log10_chance_that_a_colliding_molecule_reacts_before_it_leaves": {"r²SCAN+rVV10": [0.0, 0.0, 0.0, 0.0], "rev-vdW-DF2": [0.0, 0.0, 0.0, 0.0], "optB88-vdW": [0.0, 0.0, 0.0, 0.0], "spread": [0.0, 0.0, 0.0, 0.0]}, "log10_rate_per_site_per_second_if_it_were_the_only_reaction": {"r²SCAN+rVV10": [4.1, 4.2, 4.2, 4.1], "rev-vdW-DF2": [4.1, 4.2, 4.2, 4.1], "optB88-vdW": [3.9, 4.2, 4.2, 4.1], "spread": [0.2, 0.0, 0.0, 0.0]}}, {"equation": "Hhfac → C₅HF₆O₂* + H*, by C–H scission", "note": "By r²SCAN+rVV10 at 450 °C its H could return within a second, so its rate holds only if that H is carried off.", "vibrations": "calculated and estimated", "over_its_transition_state_from_the_bound_molecule": {"log10_prefactor_per_second_at_250_C": 13.8, "log10_rate_constant_per_second": {"r²SCAN+rVV10": [0.9, 3.3, 5.0, 6.2], "rev-vdW-DF2": [1.0, 3.5, 5.1, 6.4], "optB88-vdW": [-0.1, 2.5, 4.3, 5.7], "spread": [1.1, 1.0, 0.8, 0.7]}}, "log10_rate_per_site_per_second_if_it_were_the_only_reaction": {"r²SCAN+rVV10": [0.9, 3.3, 4.1, 4.1], "rev-vdW-DF2": [1.0, 3.4, 4.1, 4.1], "optB88-vdW": [-0.1, 2.5, 3.9, 4.1], "spread": [1.1, 0.9, 0.2, 0.0]}}]}, "run_times": ["placing of the adsorbate's starts, by geometry alone: 4 s on 4 vCPUs (Intel Xeon).", "relaxations with a learned potential, and not DFT, 2 runs (79 atoms): 1 to 66 s each on one shared H100.", "anneals by molecular dynamics, and relaxations with a learned potential, and not DFT, 3 runs (79 atoms): 39 to 64 s each on one shared H100.", "search for poses with the learned potential PET-MAD-S 1.6.0 and D3 (79 atoms): 772 s on 16 vCPUs (AMD EPYC).", "r²SCAN+rVV10 relaxation, with the learned potential PET-MAD choosing the steps, 9 runs (64 to 79 atoms): 158 to 372 s each on 16 vCPUs (AMD EPYC).", "r²SCAN+rVV10 single point, with a search for lower electronic states, 10 runs (64 to 79 atoms): 608 to 2,065 s each on 16 vCPUs (AMD EPYC, Intel Xeon).", "r²SCAN+rVV10 relaxation of a molecule in the DFT code, with the learned potential PET-MAD choosing the steps (15 atoms): 28 s on 8 vCPUs (AMD EPYC).", "r²SCAN+rVV10 single point of a molecule in the DFT code, with a search for lower electronic states, 2 runs (15 atoms): 30 to 52 s each on 8 vCPUs (AMD EPYC).", "search for the step's paths with the learned potential PET-MAD and D3(BJ), 2 runs (79 atoms): 2,582 to 3,531 s each on 16 vCPUs (AMD EPYC).", "r²SCAN+rVV10 search for saddles and their ends in the DFT code, with the learned potential PET-MAD choosing the steps, 2 runs (79 atoms): 4,266 to 5,123 s each on 16 vCPUs (AMD EPYC).", "rev-vdW-DF2 single point, with a search for lower electronic states, 3 runs (64 to 79 atoms): 442 to 848 s each on 16 vCPUs (AMD EPYC).", "optB88-vdW single point, with a search for lower electronic states, 3 runs (64 to 79 atoms): 448 to 583 s each on 16 vCPUs (AMD EPYC).", "RPBE single point, with a search for lower electronic states, 3 runs (64 to 79 atoms): 442 to 782 s each on 16 vCPUs (AMD EPYC, Intel Xeon).", "r²SCAN+rVV10 single point, with a search for lower electronic states, 3 runs (64 to 79 atoms): 763 to 908 s each on 60 vCPUs (Intel Xeon).", "rev-vdW-DF2 single point of a molecule in the DFT code, with a search for lower electronic states (15 atoms): 26 s on 8 vCPUs (AMD EPYC).", "optB88-vdW single point of a molecule in the DFT code, with a search for lower electronic states (15 atoms): 75 s on 8 vCPUs (Intel Xeon).", "RPBE single point of a molecule in the DFT code, with a search for lower electronic states (15 atoms): 11 s on 8 vCPUs (AMD EPYC).", "a run of the DFT code that needed more memory (64 atoms): 888 s on 32 vCPUs (AMD EPYC).", "rev-vdW-DF2 single points on 3 structures in the DFT code, with a search for lower electronic states, 2 runs (79 atoms): 1,437 to 1,836 s each on 16 vCPUs (AMD EPYC).", "optB88-vdW single points on 3 structures in the DFT code, with a search for lower electronic states, 2 runs (79 atoms): 1,975 to 2,892 s each on 16 vCPUs (AMD EPYC, Intel Xeon).", "RPBE single points on 3 structures in the DFT code, with a search for lower electronic states, 2 runs (79 atoms): 1,515 to 1,741 s each on 16 vCPUs (AMD EPYC).", "r²SCAN+rVV10 single points on 3 structures in the DFT code, with a search for lower electronic states, 2 runs (79 atoms): 2,206 to 3,289 s each on 60 vCPUs (Intel Xeon).", "r²SCAN+rVV10 force constants by finite differences in the DFT code, 9 runs (64 to 79 atoms): 552 to 4,649 s each on 16 vCPUs (AMD EPYC).", "r²SCAN+rVV10 force constants by finite differences in the DFT code (15 atoms): 418 s on 8 vCPUs (AMD EPYC)."]}